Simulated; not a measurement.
{"title": "Infrared bands before and after a step. GeH₃(g) + H* → GeH₄(g), at a surface Ge atom on H-covered Ge(111)", "sort": "abstraction by a radical", "process": "epitaxy on Ge from the vapour, or its doping, pretreatment or contamination", "equation": "GeH₃(g) + H* → GeH₄(g)", "surface": "H-covered Ge(111): unreconstructed. Each dangling bond bears H. The site is a surface Ge atom. In the equation, * marks a group on the surface.", "molecules": ["the germyl radical"], "series": [{"series": "abstraction by a radical, as the reaction changes (crystal: Ge; face: (111); cover of the other sites: H; at a surface Ge atom)", "what_changes": "the reaction", "here": "GeH₃(g) + H* → GeH₄(g)"}, {"series": "abstraction by a radical, as the crystal changes (reaction: GeH₃(g) + H* → GeH₄(g); face: (111); cover of the other sites: H)", "what_changes": "the crystal", "here": "Ge, at a surface Ge atom"}, {"series": "abstraction by a radical, as the face changes (reaction: GeH₃(g) + H* → GeH₄(g); crystal: Ge; cover of the other sites: H; at a surface Ge atom)", "what_changes": "the face", "here": "(111)"}], "method": {"structures": "The slab has 8 atomic layers, and was built at the bulk's r²SCAN+rVV10 lattice constants. Its lowest two layers are held, as is the underside's ending of H. The top's reconstruction and cover were chosen, and weren't tested against others. A learned potential (or in a few steps a rule) proposed the step's product, and r²SCAN+rVV10 in our DFT code relaxed it and the surface before the step. Lower forms may exist. The periodic cell is 12.00 by 12.00 Å at 120°, with about 10 Å of vacuum along z. For this record each method relaxed all but the 27 held atoms again, in that same cell, by our quasi-Newton optimiser on VASP's forces, to 0.015 eV/Å unless a doubt says otherwise.", "dft": "Plane-wave PAW DFT in VASP 6.6.1, with a cutoff of 520 eV, a 2×2 mesh of k-points shifted from Γ by 0.5 and 0.5 of a step, Gaussian smearing of 0.02 eV, a dipole correction, and no spin unless a note says so. The slab's Ge has no semicore shells, but for some or all of the atoms that move. A value is r²SCAN+rVV10's unless it names another method.", "vibrations": "Each method's force constants are from central differences of its forces, at ±0.03 Å, or ±0.015 Å for an H on C, N, O, F or another H. Only the atoms whose positions are listed move: the added and the reacting groups, some other groups whose bond to H the step stretches, shortens or turns, and some of the atoms that hold them. The others are held in place, and atoms that a translation of the slab relates share their constants.", "bands": "A band gathers nearby modes with one assignment, and gives their summed intensity and their mean wavenumber, weighted by the intensities of r²SCAN+rVV10's modes. Another method's modes, and those with every moving H replaced by D, are matched by overlap, and left out where that is poor. Modes under 300 cm⁻¹ aren't given, nor the slab's own, nor most that are dark because like groups move out of phase. A band's coupling is the kinetic energy that the held neighbours would have as free masses, as a share of its own. It's stated from 4%, where the band is less sure, and the band is left out from 8%, or from 30% for a ligand's own motion. Some that are given still lie among the slab's own phonons, and would mix with them.", "assignments": "Our code makes the assignments, by each bond's share of the potential energy and the bends' kinetic energies. Shares are rough for bends, and for bonds in a ring or a bridge, so a name with a share under half is unsure too. “On” lists a group's bonded neighbours, and a dash says nothing of a bond's order. A force constant is the Cartesian one between the bond's two atoms, along the bond, and not a valence one.", "intensities": "An intensity is the usual double-harmonic one, per mole of cells, for only the named directions of the field. The normal one is from the slope of the whole cell's dipole, so it includes the slab's screening, and is that for a field in the vacuum. That slope is found from the forces in fields of ±0.1 V/Å. No in-plane one is given for a structure with spin, a gap under 0.5 eV or Born charges that failed our checks, where a band that looks weak may be strong for a field along the surface.", "anharmonicity": "“With anharmonicity” is an estimate for stretches of H, which takes each bond as a Morse oscillator whose exponent is from DFT's forces at ±0.06 Å, with one exponent for all of a carbon's H. It's rough for hydrogen-bonded groups."}, "known_errors": ["Against 31 measured bands of groups on semiconductors, r²SCAN+rVV10's wavenumbers (with anharmonicity for stretches of H, and otherwise harmonic) are a median 0.6% off, or 12 cm⁻¹, with 12 too high. 30 are within 6%, and the worst is 7% off. Of 23 differences of 20 cm⁻¹ or more between like bands, 23 have the right sign, and their median error is 30%. That passed our marks, which were a median of 2.5%, nine in ten within 6%, four signs in five, and differences to 50%.", "Intensities weren't checked on surfaces. In 21 measured bands of 8 small gases, r²SCAN+rVV10's are a median 18% off, and lie between 0.7 and 1.6 times the measured ones, which are themselves unsure by 10 to 20%.", "On 10 structures, letting one more shell of atoms move moved the bands above 1200 cm⁻¹ by a median of under 0.1% (at most 0.9%), and moved or split the lower ones by a median 0.7% (at most 7.4%). The former's intensities of over 10 km/mol changed by a median of under 1% (at most 87%).", "On 10 structures, a cutoff of 800 eV with finer grids (or on a metal a finer k-mesh and semicore shells) moved the bands above 1200 cm⁻¹ by a median 0.4% (at most 0.9%), and moved or split the lower ones by a median 0.2% (at most 2.1%). The former's intensities of over 10 km/mol changed by a median 3% (at most 25%).", "Wavenumbers are unscaled, and are for this one structure at rest, with its periodic images moving in phase. Overtones, Fermi resonances, line widths, temperature, other conformers and sites, and coupling to groups that are held are all left out."], "before_the_step": {"moving_atoms": "GeH", "modes_given": "3 of 6", "bands": [{"assignment": "Ge–H stretch of GeH on three Ge", "at": "Ge5", "modes": 1, "harmonic_per_cm": {"r²SCAN+rVV10": 2044, "rev-vdW-DF2": 1950, "PBEsol": 1984}, "with_anharmonicity_per_cm": 1962, "harmonic_with_D_per_cm": 1455, "normal_intensity_km_per_mol": {"r²SCAN+rVV10": 27, "rev-vdW-DF2": 24, "PBEsol": 21}, "bond_Å": {"r²SCAN+rVV10": 1.545, "rev-vdW-DF2": 1.56, "PBEsol": 1.553}, "force_constant_eV_per_Å2": 14.6}, {"assignment": "bend of GeH on three Ge", "at": "Ge5", "modes": 2, "harmonic_per_cm": {"r²SCAN+rVV10": 571, "rev-vdW-DF2": 531, "PBEsol": 538}, "harmonic_with_D_per_cm": 408, "normal_intensity_km_per_mol": {"r²SCAN+rVV10": 0.0, "rev-vdW-DF2": 0.0, "PBEsol": 0.0}}], "agreement": "rev-vdW-DF2's wavenumbers lie a mean 5.8% below r²SCAN+rVV10's. PBEsol's wavenumbers lie a mean 4.4% below r²SCAN+rVV10's.", "positions_Å": "Ge5 2.01 5.77 16.88; H89 2.01 5.77 18.43"}, "difference_spectrum": {"about": "r²SCAN+rVV10's harmonic spectrum of the moving groups alone, after the step less before, for a field along the normal, with Gaussian lines 20 cm⁻¹ wide at half height. These are its largest peaks above 950 cm⁻¹ that come from the bands given, each as the km/mol of one line of the same height. A band that only shifts makes a loss beside a gain, though one of the two can be too low or too weak to be listed. Gases aren't included. Nor are any groups that were held, whose intensities can change by as much or more, as an adsorbate screens or turns them.", "peaks": [{"per_cm": 2044, "loss": 27, "mostly": "Ge–H stretch of GeH on three Ge"}]}, "notes": ["No bands were calculated after the step, where the reacting site has only bare atoms."], "run_times": ["r²SCAN+rVV10 relaxation in VASP, after a rough warm-up in PBEsol (90 atoms): 751 s on 32 vCPUs (AMD EPYC).", "r²SCAN+rVV10 force constants and dipole derivatives by finite differences in VASP, after a rough warm-up in PBEsol (90 atoms): 3,423 s on 32 vCPUs (AMD EPYC).", "r²SCAN+rVV10 forces in two fields along the normal in VASP, after a rough warm-up in PBEsol (90 atoms): 745 s on 32 vCPUs (AMD EPYC).", "rev-vdW-DF2 relaxation in VASP, after a rough warm-up in PBEsol (90 atoms): 1,931 s on 16 vCPUs (AMD EPYC).", "rev-vdW-DF2 force constants and dipole derivatives by finite differences in VASP, after a rough warm-up in PBEsol (90 atoms): 2,996 s on 16 vCPUs (AMD EPYC).", "rev-vdW-DF2 forces in two fields along the normal in VASP, after a rough warm-up in PBEsol (90 atoms): 876 s on 16 vCPUs (AMD EPYC).", "PBEsol relaxation in VASP, after a rough warm-up in PBEsol (90 atoms): 447 s on 16 vCPUs (AMD EPYC).", "PBEsol force constants and dipole derivatives by finite differences in VASP, after a rough warm-up in PBEsol (90 atoms): 1,732 s on 16 vCPUs (AMD EPYC).", "PBEsol Born charges by perturbation theory in VASP, after a rough warm-up in PBEsol (90 atoms): 2,503 s on 16 vCPUs (Intel Xeon).", "PBEsol forces in two fields along the normal in VASP, after a rough warm-up in PBEsol (90 atoms): 489 s on 16 vCPUs (AMD EPYC)."]}